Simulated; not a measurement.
{"formula": "PbCO3", "space_group": "Pnma", "property": "relaxed structure and formation energy", "method": {"name": "r²SCAN", "program": "dft", "known_error": "On oxides and halides in our tests, it missed measured formation enthalpies by 0.07 eV per atom and volumes by 1% on average. Its competing phases and elements may have used any of our builds. Put on one zero, their energies agreed within 0.13 meV per atom in nine of ten, but about one magnetic run in fifty ended in another state."}, "notes": ["The values with spin–orbit coupling rest on a further run, with no atom moved. All the others leave it out. In our tests on four compounds of Pb, formation energies lay 0.12 eV per atom below measured enthalpies on average without the coupling, and 0.03 below with it.", "The hull is built from a list of measured and predicted phases of these elements, in the same method. Most of those were relaxed by a learned potential and then loosely by DFT, which in a few left the potential's cell as it was.", "Without spin–orbit coupling, which lowers free atoms of Tl, Pb, Bi and Po, the cohesive energy is too high.", "A label such as O1 counts that element's sites, in the structure's order.", "The formation energy is relative to fcc Pb, graphite and O₂ molecules.", "The gap in r²SCAN is typically 20 to 30% too narrow, by our tests.", "With spin–orbit coupling a gap in r²SCAN is usually too narrow, so it needn't be nearer the real one than the gap without."], "structure": {"cell": {"a": 6.094, "b": 5.189, "c": 8.529}, "sites": [["Pb", "4c", 0.2459, 0.25, 0.0831], ["C", "4c", 0.0886, 0.25, 0.7397], ["O", "4c", 0.097, 0.25, 0.5888], ["O", "8d", 0.0906, 0.0351, 0.8155]], "relaxed_in": "r²SCAN", "before_relaxation": {"source": "a calculated one from the Materials Project", "space_group": "P2_1/c", "cell": {"a": 5.26, "b": 8.565, "c": 6.281, "beta": 90.08}, "sites": [["Pb", "4e", 0.248, 0.0801, 0.2506], ["C", "4e", 0.2581, 0.7276, 0.4064], ["O", "4e", 0.0448, 0.6963, 0.9056], ["O", "4e", 0.2567, 0.5753, 0.3962], ["O", "4e", 0.4733, 0.6978, 0.9059]]}}, "values": {"formation_energy_eV_per_atom": -1.494, "energy_above_hull_meV_per_atom": 0, "cohesive_energy_eV_per_atom": 5.28, "band_gap_eV": 3.82, "gap_is_direct": false, "least_direct_gap_eV": 3.9, "density_g_per_cm3": 6.58, "volume_Å3_per_atom": 13.48, "magnetic_order": "none", "formation_energy_with_spin_orbit_eV_per_atom": -1.42, "band_gap_with_spin_orbit_eV": 3.55, "least_direct_gap_with_spin_orbit_eV": 3.63, "dimensions_of_bonding": 3, "is_polar": false, "nearest_neighbours_Å": {"C–O": 1.29, "Pb–O": 2.59}, "neighbours": {"Pb": "9 O at 2.59 to 2.77 Å", "C": "3 O at 1.29 Å", "O1": "1 C at 1.29 Å and 3 Pb (1 at 2.59 and 2 at 2.77 Å)", "O2": "1 C at 1.29 Å and 3 Pb (2 at 2.67 and 1 at 2.71 Å)"}, "shortest_distances_of_other_pairs_Å": {"Pb–C": 3.08}, "lowest_mixture_of_other_formulas": [{"formula": "Pb2O(CO3)", "space_group": "P2_12_12_1", "share_of_atoms": 0.7, "formation_energy_eV_per_atom": -1.441, "structure_is_from": "the Materials Project"}, {"formula": "CO2", "space_group": "Pa-3", "share_of_atoms": 0.3, "formation_energy_eV_per_atom": -1.365, "structure_is_from": "the Materials Project"}], "energy_above_that_mixture_meV_per_atom": -75}, "measured": ["Measured at an unlisted temperature: a = 6.141 Å, b = 5.179 Å and c = 8.492 Å (Chevrier et al., Zeitschrift für Kristallographie, 1992; COD 9008411). The relaxed volume is 0.1% smaller. In the measured cell, the relaxed fractional coordinates put every atom within 0.02 Å of its measured place.", "The measured enthalpy of formation is −1.457 eV per atom, at 298 K, by acid solution calorimetry, taken here to be of the form with space group Pnma (Cavallaro, Report of Investigations 6822, 1966).", "The measured bulk modulus is 63 ± 3 GPa (quoted by Biedermann et al., High Pressure Research, 2017).", "The measured heat capacity is 17.48 J/(K·mol of atoms), at 298 K (quoted by the CRC Handbook of Chemistry and Physics, 2000).", "The measured standard entropy is 26.2 J/(K·mol of atoms), at 298 K (quoted by the CRC Handbook of Chemistry and Physics, 2000).", "The measured highest Raman-active phonon that isn't an LO mode is 1477 cm⁻¹, at 298 K, by Raman spectroscopy, on a single crystal (Martens et al., American Mineralogist, 2004).", "The measured static permittivity is 22.66, at 900 MHz, at room temperature, by matching to immersion liquids, on a powdered mineral (Church et al., Bureau of Mines Report of Investigations 9194, 1988).", "The measured isotropic chemical shift of its C atoms is 166.4 ppm, relative to tetramethylsilane, by magic-angle-spinning NMR, on a natural sample (Papenguth et al., American Mineralogist, 1989).", "A measured enthalpy of formation is usually for about 298 K, and from the elements in their standard states. It includes zero-point motion and the heat that the compound and its elements take up from 0 K, which a calculated formation energy leaves out.", "Measured: band gap 4.4 eV.", "Measured: cohesive energy 2358.3 kJ/mol (298 K).", "Measured: cohesive energy 2358.3 kJ/mol (standard enthalpy of atomisation at 298 K).", "Measured: density 6.6 g/cm³ (cerussite, 298 K).", "Measured: density 6.5 g/cm³ (cerussite, specific gravity).", "Measured: density 6.5 g/cm³ (cerussite, approximate value).", "Measured: formation enthalpy -699.2 kJ/mol (cerussite, 298.15 K).", "Measured: formation enthalpy -168 kcal/mol, or -1.457 eV/atom (298 K).", "Measured: formation enthalpy -699.1 kJ/mol (orthorhombic, 298 K).", "Measured: volume 13.50 Å³/atom (diffraction).", "Measured: volume 13.54 Å³/atom (diffraction)."], "notes_on_the_results": {"notes": ["DFT reaches this structure both by itself and after a learned potential has taken the relaxation's first steps. No distortion of lower symmetry was looked for, except any that an order of spins or orbitals brings, so the crystal may be unstable against one.", "The crystal's relaxation began in space group P2_1/c with 20 atoms in the primitive cell, and ended within 0.03 Å of the higher symmetry of space group Pnma.", "Through its 9 O, Pb shares edges with 6 Pb and 3 C, and corners with 6 Pb and 3 C. Through its 3 O, C shares edges with 3 Pb, and corners with 3 Pb.", "No other structure of this formula was found to lie lower.", "The relaxed crystal is itself among the listed phases, one from the Materials Project, and the Materials Project or the COD lists a sample in its space group.", "No moments survive from a start with parallel spins.", "The band gap is indirect, from a point near k = (0, 0.25, 0) to Γ. At their nearest, the two edges' k-points lie 0.30 Å⁻¹ apart. The least direct gap lies at Γ. Here k is in the reciprocal axes of the conventional cell."]}, "run_times": {"relaxation_and_ground_state": ["The learned potential PET-MAD, first guess at the structure, which DFT may not use (20 atoms): 15 s on 4 vCPUs (Intel Xeon).", "r²SCAN single point, 3 runs (20 atoms): from 11 s (24 k-points) to 16 s (36 k-points, spin-polarised) on 4 vCPUs (AMD EPYC), summing to 43 s.", "r²SCAN relaxation, 4 runs (20 atoms): from 7 s (24 k-points, 6 steps) to 12 s (36 k-points, 8 steps) on 16 vCPUs (AMD EPYC), summing to 34 s.", "r²SCAN single point with band energies (20 atoms, 36 k-points, bands at 73 k-points): 9 s on 16 vCPUs (AMD EPYC).", "r²SCAN single point with band energies (20 atoms, 36 k-points, bands at 11 k-points): 9 s on 4 vCPUs (AMD EPYC).", "r²SCAN+SOC single point with band energies, 2 runs (20 atoms, 24 k-points): 14 s (bands at 14 k-points) and 15 s (with a search for the band edges over many further k-points) on 16 vCPUs (AMD EPYC).", "Together these used 24 vCPU-minutes."]}}